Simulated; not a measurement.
{"formula": "Ga4BiAs3", "space_group": "Amm2", "property": "orbital make-up of the electronic states", "method": {"name": "r²SCAN+rVV10, with Löwdin's projections of the states", "program": "our DFT code", "known_error": "In our tests on 61 crystals, our DFT code and VASP agreed within 0.05 eV on a centre and 1 point on a share nine times in ten, but another choice of orbitals often changes a share by 10 to 60% of itself, and typically moves a centre by 0.1 eV, or by 0.3 for an early metal's d and 0.7 for a metal's p."}, "notes": ["Our DFT code projects the states on free atoms' orbitals, made orthogonal by Löwdin's method, and our own script averages over energy, so counts and shares are approximate.", "A shell's centre is the mean energy of the middle 80% of its filled states, over all its element's atoms, and its marks are the means around their 10% and 90% points. Its count includes its share of the bonds, so a formally empty shell has one too.", "Energies are from the Fermi level, and states are counted down to −17 eV. A shell may have gaps between its marks, so its centre is a mean and needn't be a level. Weight in a distant band can pull a mark far out, and the centre too.", "Densities of states are of both spins, and are converged to about 5%, except beside narrow peaks and in dips. Those at the Fermi level are averaged over about 0.1 eV, so beside a steep edge they take in its tail.", "The rest of the states lies in shells that aren't named, such as most elements' outer s, or in no orbital, as between the atoms.", "These states are calculated without spin–orbit coupling, which would split Bi 6p."], "caution": "The crystal's structure or ground state is in some doubt; see the notes after the results.", "values": {"filled_shells": {"Ga 4s": {"electrons_per_atom": 1.1, "centre_eV": -7.45, "lower_mark_eV": -12.4, "upper_mark_eV": -4.2}, "Ga 4p": {"electrons_per_atom": 1.9, "centre_eV": null, "lower_mark_eV": null, "upper_mark_eV": -1.7}, "Bi 6s": {"electrons_per_atom": 1.5, "centre_eV": -11.34, "lower_mark_eV": -12.9, "upper_mark_eV": -7.0}, "Bi 6p": {"electrons_per_atom": 3.3, "centre_eV": -3.02, "lower_mark_eV": -6.9, "upper_mark_eV": -0.9}, "As 4s": {"electrons_per_atom": 1.5, "centre_eV": -11.74, "lower_mark_eV": -13.2, "upper_mark_eV": -7.5}, "As 4p": {"electrons_per_atom": 3.6, "centre_eV": -3.83, "lower_mark_eV": -7.1, "upper_mark_eV": -1.8}}, "states_at_the_fermi_level_per_eV_per_atom": 0.01, "mean_states_per_eV_per_atom_in_ranges_from_the_fermi_level": {"−1.5 to 0 eV": 0.17, "−0.3 to 0 eV": 0.016, "0 to 0.3 eV": 0.008, "0 to 1.5 eV": 0.19}, "shares_at_the_fermi_level_percent": {"Bi 6p": 32, "As 4p": 24, "Ga 4p": 20, "Ga 4s": 14, "As 4s": 8, "the rest": 2}, "states_at_the_fermi_level_per_eV_per_atom_of_its_element": {"Ga 4s": 0.003, "Ga 4p": 0.004, "Bi 6s": 0.0, "Bi 6p": 0.025, "As 4s": 0.002, "As 4p": 0.006}}, "structure": {"cell": {"a": 4.104, "b": 8.231, "c": 11.665}, "sites": [["Ga", "2a", 0, 0, 0], ["Ga", "2a", 0, 0, 0.4841], ["Ga", "4e", 0.5, 0.2371, 0.2298], ["Bi", "2b", 0.5, 0, 0.8603], ["As", "2b", 0.5, 0, 0.3599], ["As", "4d", 0, 0.2495, 0.6109]], "relaxed_in": "r²SCAN+rVV10", "starting_structure": "a calculated one from the Alexandria database"}, "ground_state": {"method": "r²SCAN+rVV10", "program": "our DFT code", "energy_above_hull_meV_per_atom": 61, "magnetic_order": "none"}, "notes_on_the_results": {"notes": ["Part of Ga 4p lies far down, among the s bands, which pull its lower mark down to −12.0 eV, and can pull its centre too, which comes out at −4.89 eV, so neither is given as a value.", "Within 1.5 eV of the Fermi level the density of states, per eV and atom and averaged over about 0.1 eV, is highest (0.62) at the upper end of that range. Within 1.5 eV of the Fermi level it is lowest (0.004) at +0.05 eV.", "The remaining notes are on the crystal's structure and ground state.", "The ground state's bands, in r²SCAN+rVV10, touch or overlap only slightly, and that functional can close a real gap."]}, "run_times": {"this_property": ["Our DFT code, r²SCAN+rVV10 single point with density of states (8 atoms, 324 k-points, 1,600-point k-mesh for the density of states): 33 s on 16 vCPUs (AMD EPYC)."]}}